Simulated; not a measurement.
{"formula": "SrPd2S4", "space_group": "P2_1/m", "property": "orbital make-up of the electronic states", "method": {"name": "r²SCAN, with Löwdin's projections of the states", "program": "our DFT code", "known_error": "In our tests on 61 crystals, our DFT code and VASP agreed within 0.05 eV on a centre and 1 point on a share nine times in ten, but another choice of orbitals often changes a share by 10 to 60% of itself, and typically moves a centre by 0.1 eV, or by 0.3 for an early metal's d and 0.7 for a metal's p."}, "notes": ["Our DFT code projects the states on free atoms' orbitals, made orthogonal by Löwdin's method, and our own script averages over energy, so counts and shares are approximate.", "A shell's centre is the mean energy of the middle 80% of its filled states, over all its element's atoms, and its marks are the means around their 10% and 90% points. Its count includes its share of the bonds, so a formally empty shell has one too.", "Energies are from the valence-band top, and states are counted down to −12 eV, or −17 for S 3p. A shell may have gaps between its marks, so its centre is a mean and needn't be a level. Weight in a distant band can pull a mark far out, and the centre too.", "The shares of the highest filled and the lowest empty state are means over any states that are degenerate with them. Those within 0.3 eV can differ, since a flatter band nearby can outweigh that state.", "The rest of the states lies in shells that aren't named, such as most elements' outer s, or in no orbital, as between the atoms. Most metals' empty p shells aren't projected on, so their neighbours' counts and shares take in part of that weight.", "The empty d shell of Sr is projected on for the shares, and not for the counts.", "The d shell of Sr is wide enough to take in part of the neighbours' states, so its weight in the filled states can be too high."], "values": {"filled_shells": {"Pd 4d": {"electrons_per_atom": 8.9, "centre_eV": -2.51, "lower_mark_eV": -5.2, "upper_mark_eV": -0.7}, "S 3p": {"electrons_per_atom": 4.6, "centre_eV": -3.14, "lower_mark_eV": -5.7, "upper_mark_eV": -0.5}}, "shares_within_0.3_eV_of_the_valence_band_top_percent": {"S 3p": 60, "Pd 4d": 32, "Sr 4d": 3, "the rest": 5}, "shares_within_0.3_eV_of_the_conduction_band_bottom_percent": {"S 3p": 43, "Pd 4d": 33, "Sr 4d": 5, "the rest": 18}, "shares_of_the_highest_filled_state_percent": {"S 3p": 68, "Pd 4d": 26, "Sr 4d": 2, "the rest": 4}, "shares_of_the_lowest_empty_state_percent": {"S 3p": 41, "Pd 4d": 35, "Sr 4d": 5, "the rest": 19}}, "structure": {"cell": {"a": 6.554, "b": 6.784, "c": 7.04, "beta": 108.08}, "sites": [["Sr", "2e", 0.3024, 0.25, 0.5035], ["Pd", "2a", 0, 0, 0], ["Pd", "2e", 0.522, 0.25, 0.0105], ["S", "2e", 0.0361, 0.25, 0.7827], ["S", "2e", 0.8091, 0.25, 0.4994], ["S", "4f", 0.3701, 0.0083, 0.1585]], "relaxed_in": "r²SCAN", "starting_structure": "a calculated one from the Open Quantum Materials Database"}, "ground_state": {"method": "r²SCAN", "program": "our DFT code", "energy_above_hull_meV_per_atom": 38, "magnetic_order": "none"}, "notes_on_the_results": {"notes": ["The remaining notes are on the crystal's structure and ground state.", "At its size, the gap in r²SCAN is typically 20 to 40% too narrow, by our tests, and can be under half the real one."]}, "run_times": {"this_property": ["Our DFT code, r²SCAN single point with density of states, 2 runs (14 atoms, 4×4×4 k-mesh, 648-point k-mesh for the density of states): 29 to 32 s each on 16 vCPUs (AMD EPYC).", "Of these, the runs added for the analysis of the shells (methods run: r²SCAN) used 7.7 vCPU-minutes.", "Of these, the runs added for the analysis of the band edges (methods run: r²SCAN) used 8.5 vCPU-minutes.", "A calculation may also rest on runs that weren't added for it."]}}